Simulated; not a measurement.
{"formula": "La4Co3FeO12", "space_group": "P-1", "property": "magnetic ground state among collinear orders", "method": {"name": "r²SCAN+U (U = 2.3 eV on Co and 2.5 eV on Fe)", "program": "dft", "known_error": "On oxides and halides with a U in our tests, it told rightly whether a magnet has a net moment or is an antiferromagnet in 158 of 184, missed measured ordered moments by 0.3 μB on average, and gave an order to 10 of 11 that really have none. Its competing phases and elements may have used any of our builds. Put on one zero, their energies agreed within 0.13 meV per atom in nine of ten, but about one magnetic run in fifty ended in another state."}, "notes": ["The moments are spins alone, and a site's is that within a sphere whose radius is about 0.4 of its atom's shortest bond.", "A label such as Co3 counts that element's sites, in the structure's order.", "In our tests on oxides, the gap in r²SCAN with a U missed measured ones by 0.5 eV on average, and was about as often too wide as too narrow."], "caution": "Some of these results are doubtful; see the notes after them.", "values": {"magnetic_order": "antiferromagnetic", "kind_of_order_is_decided_in_this_method": false, "net_moment_μB_per_formula_unit": 0.0, "site_moments_μB": {"Co3": null, "Fe": [3.91, -3.91], "O5": [0.09, -0.09], "O3": [0.09, -0.09], "O6": [0.09, -0.09]}, "list_of_orders_from_another_structure_or_filling": [{"order": "parallel spins", "energy_meV_per_magnetic_atom": 0}, {"order": "the ground state's order (spins opposed in all of the Fe–Fe pairs at 5.40 Å, all at 5.47 Å and none at 7.70 Å)", "energy_meV_per_magnetic_atom": 13.1}, {"order": "spins opposed in none of the Fe–Fe pairs at 5.40 Å, all at 5.47 Å and none at 7.70 Å", "energy_meV_per_magnetic_atom": 26}, {"order": "spins opposed in all of the Fe–Fe pairs at 5.40 Å, none at 5.47 Å and none at 7.70 Å", "energy_meV_per_magnetic_atom": 26}]}, "structure": {"cell": {"a": 5.419, "b": 5.482, "c": 7.668, "alpha": 90.1, "beta": 90.04, "gamma": 89.99}, "sites": [["La", "2i", -0.0105, 0.4946, 0.7528], ["La", "2i", 0.5118, -0.0024, 0.2479], ["Co", "1a", 0, 0, 0], ["Co", "1b", 0, 0, 0.5], ["Co", "1e", 0.5, 0.5, 0], ["Fe", "1h", 0.5, 0.5, 0.5], ["O", "2i", -0.0049, 0.0677, 0.2479], ["O", "2i", 0.2609, 0.7614, 0.036], ["O", "2i", 0.2302, 0.2605, 0.5333], ["O", "2i", 0.239, 0.2602, 0.9648], ["O", "2i", 0.262, 0.7709, 0.4663], ["O", "2i", 0.5021, 0.5608, 0.7555]], "relaxed_in": "r²SCAN+U (U = 2.3 eV on Co and 2.5 eV on Fe)", "starting_structure": "a calculated one from the Materials Project"}, "ground_state": {"method": "r²SCAN+U", "program": "dft", "energy_above_hull_meV_per_atom": null}, "notes_on_the_results": {"notes": ["The lowest orders lie so close that the rougher and the final runs rank them differently, so the kind of order isn't decided.", "A state with higher spins lies so close that the kind of order isn't decided.", "Another order lies too close to the ground state for the kind of order to be decided.", "By their coarse meshes of k-points, the list's energies can be several meV off.", "The runs in the list of orders had another structure, spin state or filling of the orbitals than the ground state, so their energies don't measure the coupling of its spins.", "Spins are opposed in all of the Fe–Fe pairs at 5.42 Å and in all at 5.48 Å. The spins form alternating (110) layers, 3.9 Å apart.", "This is the lowest state found from 16 collinear starts. The list's distances and energies, per Fe, are from rougher runs with fewer k-points, on the structure relaxed from parallel spins. With the two compared states relaxed and with the full k-points, this state lies 1.4 meV per Fe below parallel spins. The list leaves out further states.", "In r²SCAN+U, the closest state found with a higher spin on some of its Co lies 18 meV per such Co above the ground state. The balance between spin states depends strongly on the U, so the real crystal may be in another.", "Its low-spin Co has almost no moment, but its two spins fill different mixtures of the d orbitals. This method can give that near a spin crossover, and it may not be real.", "This order ends lower than in the list, after a relaxation that strains the crystal by up to 1.8% and shifts atoms by up to 0.60 Å.", "The electrons with a U may settle in several states."]}}